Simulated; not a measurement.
{"material": "amorphous Si₀.₅Sm₀.₅O₁.₂₇N₀.₃₂ on GaN", "family": "amorphous insulators on GaN and silicon carbide", "design": {"channel": "GaN", "host": "Sm", "guest": "Si", "share": 0.5, "nitrogen": 0.2}, "what": "one cell of amorphous Si₀.₅Sm₀.₅O₁.₂₇N₀.₃₂", "formula": "Sm21N13O54Si21", "method": "Quenched from the melt with the learned potential PET-MAD, which also gave the vibrations, and relaxed with its cell in r²SCAN (our DFT code). The gap with vibrations is from one snapshot, so its difference from the gap at rest is noisy. A gap is at Γ. It passes over one filled level for every 20 anions, and up to as many empty ones that are spread over fewer than ten atoms. The optical permittivity is from r²SCAN in VASP.", "check_against_measurements": {"summary": "Barriers for holes were compared with 18 photoemission values from three groups, mostly of simple oxides on GaN. A change of insulator within one group's values was 0.63 eV off, against 1.03 eV for predicting no change, but among the metal oxides alone it was hardly better than predicting no change. Barriers for electrons failed the same check (1.6 eV off, no better than no change), and oxynitrides, the interface's own dipole and the other properties are unchecked.", "properties": {"barrier for holes": {"bar": "missed, with an error in a change of 0.63 eV, where 0.5 was allowed and predicting no change gives 1.03", "least_change_taken_as_resolved": "0.65 eV"}}, "failed": {"barrier for electrons": "an error in a change of 1.63 eV, against a bar of 0.50 and 1.60 for predicting no change"}}, "known_limit": "Against 12 measured cases on GaN and SiC, ten of this method's conduction edges were within about 0.8 eV, as often high as low. MgO's was about 3 eV too low, and that of an oxide of Al and Ti 1.5 eV too high. So a change in the barrier for electrons between insulators was no better than predicting none. Where our DFT code holds a lanthanide's 4f shell in the core, it uses pslibrary's PAW files with an added f projector. That projector was set by agreement with VASP, so a repeat in VASP isn't wholly independent.", "caveats": ["The learned potential treated Sm as Y. DFT has Sm with its 4f shell in the core, so the edges leave out any 4f levels.", "By our own rule, a cell is partly crystallised if its cations' strongest Bragg peak is over half a perfect crystal's. Glassy ones have 0.15 to 0.4 of it, and some lie between.", "The hybrid's gaps of these glasses can miss those of real films by about 2 eV either way. Silica's is 9.9 eV against a measured 8.9 (Afanas'ev and Stesmans, 2000), and MgO's barriers on GaN are 2.3 eV for holes and 0.1 for electrons, against a measured 1.2 and 2.8 (Supardan and colleagues, 2019)."], "quench_ps": 13.8, "partly_crystallised": false, "density_g_cm3": 5.229, "optical_permittivity_zz": 3.55, "gap_ev": {"r2scan": 3.295, "hse06": 4.174, "dielectric_dependent_pbe0": 5.166, "dielectric_dependent_pbe0_with_vibrations": 4.922}, "cations": {"Si": {"anions_around": 4.0, "median_bond_angstrom": 1.657}, "Sm": {"anions_around": 6.667, "median_bond_angstrom": 2.421}}, "largest_force_left_ev_angstrom": 0.048, "structure_from_learned_potential": {"lattice_angstrom": [[11.384, 0.0, 0.0], [0.0, 11.384, 0.0], [0.0, 0.0, 11.384]], "sites_fractional": [["Si", 0.3969, 0.1537, 0.1432], ["O", 0.66, 0.0962, 0.7439], ["O", 0.4469, 0.6206, 0.6228], ["Sm", 0.833, 0.9894, 0.9274], ["Sm", 0.7585, 0.1286, 0.4099], ["O", 0.0197, 0.6277, 0.7806], ["N", 0.0417, 0.2088, 0.0124], ["Sm", 0.384, 0.6958, 0.2623], ["Sm", 0.2515, 0.2031, 0.6583], ["O", 0.3838, 0.5108, 0.1194], ["O", 0.4823, 0.5466, 0.8297], ["O", 0.6293, 0.3843, 0.021], ["N", 0.5631, 0.6545, 0.3718], ["Sm", 0.0672, 0.7226, 0.9547], ["N", 0.0329, 0.387, 0.8443], ["Si", 0.8812, 0.6789, 0.4531], ["Sm", 0.2489, 0.3503, 0.3183], ["Sm", 0.1479, 0.5497, 0.5378], ["O", 0.6319, 0.6995, 0.7132], ["O", 0.4607, 0.0248, 0.8213], ["N", 0.6787, 0.9165, 0.0467], ["O", 0.118, 0.0456, 0.1795], ["N", 0.9637, 0.4459, 0.6174], ["Sm", 0.7683, 0.4609, 0.5282], ["Si", 0.4561, 0.2015, 0.508], ["O", 0.7705, 0.2546, 0.2501], ["Si", 0.3476, 0.9441, 0.7613], ["O", 0.1237, 0.3611, 0.4629], ["N", 0.885, 0.311, 0.437], ["O", 0.1672, 0.4446, 0.1701], ["N", 0.3897, 0.8103, 0.4221], ["Sm", 0.4307, 0.3986, 0.9524], ["Si", 0.7298, 0.0076, 0.6565], ["Sm", 0.5511, 0.7946, 0.5354], ["Sm", 0.1856, 0.108, 0.925], ["Si", 0.5298, 0.1404, 0.7733], ["Si", 0.9988, 0.3304, 0.5302], ["O", 0.6746, 0.5293, 0.1852], ["O", 0.2188, 0.7183, 0.5948], ["O", 0.5691, 0.1732, 0.4329], ["O", 0.3193, 0.1701, 0.2604], ["Si", 0.679, 0.6281, 0.2875], ["O", 0.4542, 0.2792, 0.12], ["O", 0.8632, 0.8109, 0.4121], ["Sm", 0.4769, 0.4999, 0.4742], ["Si", 0.6376, 0.0322, 0.1319], ["O", 0.5093, 0.7595, 0.1061], ["O", 0.0027, 0.2276, 0.2457], ["O", 0.2167, 0.4813, 0.7073], ["Si", 0.9619, 0.1054, 0.6706], ["Si", 0.0112, 0.1347, 0.1359], ["O", 0.0168, 0.6421, 0.4219], ["Si", 0.9587, 0.2671, 0.9059], ["O", 0.0413, 0.2079, 0.6044], ["N", 0.2864, 0.875, 0.1974], ["Si", 0.9607, 0.4945, 0.7622], ["O", 0.202, 0.9217, 0.4793], ["O", 0.1531, 0.9025, 0.0057], ["O", 0.3367, 0.0922, 0.0322], ["O", 0.6124, 0.4719, 0.6397], ["Sm", 0.6115, 0.3526, 0.2253], ["Sm", 0.3169, 0.6559, 0.7651], ["O", 0.9572, 0.1411, 0.8102], ["O", 0.4951, 0.0445, 0.1685], ["N", 0.816, 0.2915, 0.9292], ["Sm", 0.0163, 0.9148, 0.4738], ["O", 0.3907, 0.3252, 0.474], ["Sm", 0.389, 0.8983, 0.0351], ["Si", 0.2973, 0.8274, 0.5377], ["N", 0.239, 0.0422, 0.7507], ["O", 0.9161, 0.0271, 0.3691], ["O", 0.0062, 0.9768, 0.647], ["O", 0.4703, 0.2051, 0.6587], ["O", 0.0388, 0.8248, 0.2044], ["Si", 0.5565, 0.58, 0.7127], ["O", 0.953, 0.6134, 0.0542], ["Si", 0.8958, 0.3162, 0.2847], ["Si", 0.6783, 0.2631, 0.9622], ["O", 0.7836, 0.9135, 0.745], ["Si", 0.2468, 0.5297, 0.0819], ["N", 0.2693, 0.2892, 0.8464], ["Si", 0.1876, 0.4133, 0.8376], ["O", 0.5597, 0.2428, 0.8712], ["O", 0.6668, 0.9598, 0.5413], ["O", 0.1978, 0.6588, 0.1217], ["O", 0.6292, 0.4124, 0.403], ["Sm", 0.0327, 0.5898, 0.2193], ["O", 0.6979, 0.0209, 0.2587], ["O", 0.7056, 0.6833, 0.9748], ["Sm", 0.3328, 0.9889, 0.3515], ["O", 0.7999, 0.5946, 0.3678], ["O", 0.9101, 0.4387, 0.2161], ["O", 0.9168, 0.8283, 0.9146], ["N", 0.2384, 0.5226, 0.9318], ["Sm", 0.7963, 0.5065, 0.0191], ["O", 0.8285, 0.5215, 0.8153], ["N", 0.3928, 0.8661, 0.6455], ["Si", 0.1482, 0.9045, 0.1506], ["O", 0.6649, 0.1482, 0.0503], ["O", 0.9028, 0.0441, 0.1056], ["Si", 0.6504, 0.7702, 0.0736], ["O", 0.2951, 0.534, 0.3875], ["O", 0.3306, 0.8334, 0.8615], ["O", 0.3465, 0.1119, 0.504], ["Sm", 0.8134, 0.7191, 0.7847], ["O", 0.8344, 0.6536, 0.5831], ["O", 0.8289, 0.1083, 0.6097], ["Sm", 0.8535, 0.9025, 0.2328], ["O", 0.722, 0.7446, 0.204]]}, "structure_after_r2scan": {"lattice_angstrom": [[11.675, -0.13, 0.071], [-0.13, 11.477, 0.076], [0.071, 0.076, 11.363]], "sites_fractional": [["Si", 0.3983, 0.1506, 0.1379], ["O", 0.6674, 0.0806, 0.7616], ["O", 0.4515, 0.6282, 0.6342], ["Sm", 0.8231, 0.0085, 0.9243], ["Sm", 0.76, 0.1227, 0.4105], ["O", 0.0216, 0.625, 0.7734], ["N", 0.037, 0.2073, 0.0074], ["Sm", 0.3808, 0.6904, 0.2679], ["Sm", 0.2465, 0.2132, 0.6474], ["O", 0.3614, 0.4855, 0.1283], ["O", 0.4771, 0.5563, 0.8443], ["O", 0.6459, 0.372, 0.0222], ["N", 0.5655, 0.6463, 0.3794], ["Sm", 0.0687, 0.735, 0.9498], ["N", 0.033, 0.3851, 0.8423], ["Si", 0.8675, 0.6851, 0.4583], ["Sm", 0.2509, 0.3564, 0.3051], ["Sm", 0.1404, 0.5559, 0.5406], ["O", 0.6301, 0.7056, 0.7284], ["O", 0.4556, 0.0362, 0.8082], ["N", 0.6733, 0.9102, 0.0474], ["O", 0.1144, 0.0534, 0.175], ["N", 0.9653, 0.4435, 0.6166], ["Sm", 0.7646, 0.4556, 0.547], ["Si", 0.4641, 0.2019, 0.5027], ["O", 0.7728, 0.2523, 0.2461], ["Si", 0.3446, 0.9537, 0.7524], ["O", 0.1169, 0.3708, 0.451], ["N", 0.8844, 0.3136, 0.4328], ["O", 0.1471, 0.4496, 0.1669], ["N", 0.4, 0.8047, 0.4256], ["Sm", 0.4253, 0.3909, 0.9502], ["Si", 0.7365, 0.0097, 0.66], ["Sm", 0.5602, 0.7949, 0.5409], ["Sm", 0.1809, 0.102, 0.9232], ["Si", 0.5426, 0.1403, 0.766], ["Si", 0.997, 0.3339, 0.5223], ["O", 0.6689, 0.5189, 0.1961], ["O", 0.2246, 0.7222, 0.5941], ["O", 0.5521, 0.1688, 0.3995], ["O", 0.3214, 0.1701, 0.2542], ["Si", 0.6769, 0.6211, 0.2927], ["O", 0.462, 0.2721, 0.1125], ["O", 0.8426, 0.8148, 0.4181], ["Sm", 0.4748, 0.4979, 0.4894], ["Si", 0.6331, 0.025, 0.1299], ["O", 0.5064, 0.7501, 0.1027], ["O", 0.9977, 0.2312, 0.2409], ["O", 0.2152, 0.4801, 0.7064], ["Si", 0.969, 0.104, 0.6597], ["Si", 0.0073, 0.1371, 0.1343], ["O", 0.0056, 0.6665, 0.4344], ["Si", 0.96, 0.2594, 0.8963], ["O", 0.0409, 0.2114, 0.5912], ["N", 0.2856, 0.8854, 0.2086], ["Si", 0.9628, 0.4916, 0.7616], ["O", 0.2178, 0.9232, 0.4744], ["O", 0.1582, 0.9022, 0.0181], ["O", 0.3398, 0.093, 0.0263], ["O", 0.6061, 0.4785, 0.6601], ["Sm", 0.6068, 0.3359, 0.2387], ["Sm", 0.3138, 0.6627, 0.7693], ["O", 0.9792, 0.1376, 0.7995], ["O", 0.4936, 0.0419, 0.1648], ["N", 0.817, 0.2563, 0.9079], ["Sm", 0.0292, 0.9033, 0.451], ["O", 0.3883, 0.3189, 0.4767], ["Sm", 0.3828, 0.8949, 0.035], ["Si", 0.3046, 0.83, 0.5363], ["N", 0.2368, 0.0468, 0.7408], ["O", 0.9129, 0.0235, 0.3632], ["O", 0.0097, 0.9798, 0.6253], ["O", 0.5139, 0.2073, 0.6418], ["O", 0.0459, 0.835, 0.2259], ["Si", 0.5535, 0.5877, 0.728], ["O", 0.9508, 0.6338, 0.064], ["Si", 0.8939, 0.3173, 0.281], ["Si", 0.6832, 0.2546, 0.9564], ["O", 0.7932, 0.9109, 0.7365], ["Si", 0.2362, 0.5273, 0.081], ["N", 0.2678, 0.2929, 0.8446], ["Si", 0.1847, 0.413, 0.8379], ["O", 0.5669, 0.2406, 0.8656], ["O", 0.6649, 0.9778, 0.5461], ["O", 0.2042, 0.6597, 0.1219], ["O", 0.6265, 0.4, 0.4235], ["Sm", 0.0311, 0.5978, 0.2287], ["O", 0.6911, 0.0146, 0.2568], ["O", 0.705, 0.6796, 0.9798], ["Sm", 0.3702, 0.9945, 0.356], ["O", 0.7995, 0.5951, 0.3684], ["O", 0.9052, 0.4405, 0.2103], ["O", 0.9175, 0.8411, 0.9187], ["N", 0.2309, 0.522, 0.932], ["Sm", 0.7992, 0.507, 0.0332], ["O", 0.8348, 0.5135, 0.8188], ["N", 0.3955, 0.8724, 0.6436], ["Si", 0.1518, 0.9141, 0.1632], ["O", 0.6659, 0.1372, 0.0439], ["O", 0.8998, 0.0473, 0.1075], ["Si", 0.6446, 0.7647, 0.0747], ["O", 0.2945, 0.5364, 0.3885], ["O", 0.3178, 0.8465, 0.8566], ["O", 0.3596, 0.1088, 0.5186], ["Sm", 0.8139, 0.7189, 0.7928], ["O", 0.8214, 0.6506, 0.5875], ["O", 0.833, 0.1131, 0.6169], ["Sm", 0.8483, 0.8957, 0.2257], ["O", 0.713, 0.7362, 0.2037]]}, "run_times": ["r²SCAN and HSE06 on the channel's crystal in our DFT code (4 atoms): 11 s on 16 vCPUs (Intel Xeon).", "melt, quench and vibrations of the glass with PET-MAD, 6 runs (109 atoms): 1,698 to 2,359 s each on 4 vCPUs (AMD EPYC).", "r²SCAN relaxation of the glass in our DFT code, 6 runs (109 atoms): 157 to 579 s each on 16 vCPUs (AMD EPYC, Intel Xeon).", "levels of the glass in our DFT code, once with HSE06 and twice with dielectric-dependent PBE0, 6 runs (109 atoms): 177 to 545 s each on 16 vCPUs (AMD EPYC, Intel Xeon).", "melt and quench of the insulator on the channel with PET-MAD, 10 runs (290 atoms): 582 to 1,493 s each on 16 vCPUs (AMD EPYC, Intel Xeon).", "r²SCAN relaxation of the stack in our DFT code, 10 runs (380 atoms): 425 to 920 s each on 16 vCPUs (AMD EPYC, Intel Xeon)."]}